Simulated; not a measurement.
{"formula": "BaSrZn2O2Se2", "space_group": "P3m1", "property": "point defect", "of": {"defect": "La on Ba's site"}, "method": {"name": "DD-RSH-CAM supercell at one k-point, with the atoms held where r²SCAN left them after a search in PBEsol, and corrected for its size", "program": "VASP 6.6.1, with our DFT code for the band gap and the permittivities, and pydefect 0.10.1 for the correction", "known_error": "Seventeen donors' levels were 0.19 eV from measured ones on average, but the six deeper than 0.1 eV were 0.4 off and the worst 1.7."}, "notes": ["Charges from +1 to −1 were calculated, in a supercell of 56 atoms whose images lie 10.8 Å apart. There, at one mean-value k-point, away from Γ, VASP relaxed ten defect structures with PBEsol, and then, with r²SCAN, the best at each charge that the defect held. A relaxation stops, often at its first step in the second functional, once it is predicted to gain under 4 meV more in the first or 8 meV in the second, and that gain is counted. One that runs out of steps may have up to 50 meV left. The size correction (after Kumagai and Oba) uses a static permittivity of 9.0 to 11.9 by axis.", "Only the nearest neighbours are listed, so longer bonds may be left out.", "The remaining notes are on the crystal's structure and ground state.", "The gap in r²SCAN is typically 20 to 30% too narrow, by our tests."], "caution": "Some of these results are doubtful; see the notes after them.", "values": {"host_band_gap_eV": 4.01, "stable_charges": [1, 0], "transition_levels": [{"charges": "+1/0", "above_valence_band_eV": 3.99, "below_conduction_band_eV": 0.03, "kind": "shallow donor"}]}, "structure": {"cell": {"a": 4.091, "c": 12.048}, "sites": [["Ba", "1a", 0, 0, 0], ["Sr", "1b", "1/3", "2/3", 0.4996], ["Zn", "1c", "2/3", "1/3", 0.2891], ["Zn", "1c", "2/3", "1/3", 0.7716], ["O", "1c", "2/3", "1/3", 0.4456], ["O", "1c", "2/3", "1/3", 0.9285], ["Se", "1a", 0, 0, 0.6974], ["Se", "1b", "1/3", "2/3", 0.2145]], "relaxed_in": "r²SCAN", "starting_structure": "a calculated one from the Open Quantum Materials Database"}, "ground_state": {"method": "r²SCAN", "program": "our DFT code", "energy_above_hull_meV_per_atom": 24, "magnetic_order": "none"}, "notes_on_the_results": {"notes": ["VASP then ran DD-RSH-CAM on two of the defect's structures and on the perfect cell, with the atoms held. Those are the states that were stable in r²SCAN or might become so, with any other spin that lay lowest in PBEsol but that neither of the two could hold, and the hybrid hasn't tested any other charge. The valence-band top is the perfect cell's highest level, moved by r²SCAN's step from its k-point to the true top, and the gap of 4.0 eV is DD-RSH-CAM's by our DFT code. DD-RSH-CAM's share of exact exchange falls from 100% at short range to 20% at long range, which is the inverse of the crystal's electronic permittivity, and is half way between at 0.4 Å.", "As the Fermi level rises through the gap, the defect's charge goes from +1 to 0. (+1/0) is shallow: no deeper state of its electron was found, and a hydrogen-like model with a calculated band mass of 0.22 free-electron masses binds it by roughly 0.026 eV. No negative state was found to be stable in the gap.", "Counting from the valence-band top, the study from r²SCAN's energies, in HSE06's gap of 3.1 eV, has (+1/0) shallow, about 0.026 eV from the conduction-band bottom by a hydrogen-like model.", "At a charge of +1, it has 3 O at 2.25 Å and 3 Se at 3.44 Å, where Ba had 3 O at 2.51 Å and 3 Se at 3.50 Å.", "In DD-RSH-CAM some of the charge is in a band at a charge of 0, so that state is left out.", "Where La has a partly filled d or f shell, its levels are less sure, since its structures and spins come from semilocal functionals, and a hybrid too can misplace such a shell. At a charge of −1 the extra electrons spread widely from each of the search's usual starting structures that settled in PBEsol, whose conduction band lies too low. So four distorted starting structures were relaxed again at a k-point where that band lies 0.79 eV higher. The lowest structure that kept those electrons localised gave no such state back at the usual k-point, with its atoms held. A DX centre isn't ruled out.", "These further numbers aren't settled. A state at a charge of 0 isn't counted, since some of the charge is in a band. If it is counted, then by DD-RSH-CAM's own states, at +1 and 0, (+1/0) lies 0.34 eV inside the conduction band. The energy of so spread an electron depends on the cell. At its one k-point, the perfect crystal's lowest empty level lies 0.86 eV above the conduction-band bottom, and the electron gains up to 0.34 eV by exchange with itself.", "A shallow level's depth isn't the hybrid's own, since the model takes its mass and permittivity from the study in r²SCAN. In our tests on nine oxides of Zn, Cd or main-group metals, DD-RSH-CAM's gap was always wider than the measured one, by 0.7 eV on average. So this gap may be too wide, and levels may lie nearer one edge or both than is given."]}, "run_times": {"this_property": ["Our DFT code, r²SCAN DFPT permittivity and Born charges with their ground state (8 atoms, 144 k-points, further k-points of its own for the field's response): 32 s on 16 vCPUs (AMD EPYC).", "Our DFT code, RPA@r²SCAN dielectric matrix at one q-point with its ground state (8 atoms, 4 k-points, 728 empty bands, 150 eV screening cutoff): 8 s on 16 vCPUs (AMD EPYC).", "Our DFT code, DD-RSH-CAM single point (8 atoms, 72 k-points): 36 s on 16 vCPUs (AMD EPYC).", "Our DFT code, r²SCAN single point (8 atoms, 72 k-points): 9 s on 4 vCPUs (AMD EPYC).", "Our DFT code, HSE06 single point (8 atoms, 72 k-points): 26 s on 16 vCPUs (AMD EPYC).", "Our DFT code, r²SCAN single point with band energies (8 atoms, 144 k-points, bands at 4 k-points): 9 s on 4 vCPUs (AMD EPYC).", "Our DFT code, r²SCAN DFPT Γ-point phonons, permittivity and Born charges with their ground state (8 atoms, 144 k-points, further k-points of its own for the field's response): 45 s on 16 vCPUs (AMD EPYC).", "pydefect, finite-size charge corrections, 13 runs: 2 to 4 s each on 4 vCPUs, summing to 36 s.", "Its runs, timed or not, include those on the perfect crystal, and the semilocal search for the defect's structures."]}}